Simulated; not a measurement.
{"formula": "Ca2FeIrO6", "space_group": "P2_1/c", "property": "magnetic ordering temperature, exchange couplings and magnons", "method": {"name": "r²SCAN+U (U = 2.5 eV on Fe) fit to collinear orders' energies, with a classical Monte Carlo", "program": "The DFT code and UppASD 6.0.2", "known_error": "On oxides and fluorides with a U it was mostly too low, and came within a quarter of the measured ordering temperature for 7 of 9 in our first test but only 1 of 11 in a second, where it gave 0.1 to 2 times the measured one, and it was far too high for a ferromagnetic iodide."}, "notes": ["These values belong to the calculated collinear order, which may well not be the real one, and another order would have others.", "The couplings are from the energies of collinear orders, with the relaxed crystal held. 31 runs were made, in cells of up to 40 atoms. The k-meshes have 45 to 90 points. The order's distortion, which is averaged out of the structure, is left out of these runs too. It lowers the calculated order, so the model can understate that order's stability and its ordering temperature.", "The Curie–Weiss temperature is much rougher than an ordering temperature, and can have the wrong sign where couplings compete.", "A coupling's neighbours are the number of such pairs that an atom of its first site has, on average.", "With a U the couplings and magnons may still be too strong. Classical spins order too low, which can hide that in the temperature.", "The values leave out spin–orbit coupling.", "The remaining notes are on the crystal's structure and ground state.", "The magnetic orders were compared without spin–orbit coupling, which is strong on Ir, and can change which is lowest.", "r²SCAN+U can choose the wrong magnetic order, or give one to a crystal that really has none."], "caution": "Some of these results are doubtful; see the notes after them.", "structure": {"cell": {"a": 5.367, "b": 5.506, "c": 9.41, "beta": 125.14}, "sites": [["Ca", "4e", 0.2594, 0.0543, 0.7477], ["Fe", "2a", 0, 0, 0], ["Ir", "2d", 0.5, 0, 0.5], ["O", "4e", 0.1614, 0.0254, 0.2498], ["O", "4e", 0.2492, 0.7035, 0.0475], ["O", "4e", 0.3536, 0.2107, 0.045]], "relaxed_in": "r²SCAN+U (U = 2.5 eV on Fe)", "starting_structure": "a calculated one from the Materials Project"}, "values": {"neel_temperature_K": null, "mean_field_temperature_K": null, "curie_weiss_temperature_K": -88, "model_keeps_the_order": null, "magnon_bandwidth_meV": null, "mean_spins_with_what_they_induce_μB": {"Fe": 5.0, "Ir": 2.0}, "chief_couplings": [{"pair": "Fe–Ir", "distance_Å": 3.85, "neighbours": 2, "spins": "half opposed", "J_meV": 6.3}, {"pair": "Fe–Ir", "distance_Å": 3.85, "neighbours": 2, "spins": "half opposed", "J_meV": -3.9}, {"pair": "Fe–Ir", "distance_Å": 3.85, "neighbours": 2, "spins": "half opposed", "J_meV": -2.9}, {"pair": "Ir–Ir", "distance_Å": 5.43, "neighbours": 4, "spins": "half opposed", "J_meV": 1.5}, {"pair": "Ir–Ir", "distance_Å": 5.45, "neighbours": 4, "spins": "half opposed", "J_meV": 4.9}, {"pair": "Ir–Ir", "distance_Å": 5.51, "neighbours": 2, "spins": "opposed", "J_meV": -7.3}, {"pair": "Fe–Fe", "distance_Å": 7.69, "neighbours": 2, "spins": "opposed", "J_meV": -9.3}, {"pair": "Fe–Fe", "distance_Å": 7.69, "neighbours": 2, "spins": "opposed", "J_meV": -4.5}]}, "ground_state": {"method": "r²SCAN+U", "program": "dft", "energy_above_hull_meV_per_atom": 3, "magnetic_order": "antiferromagnetic"}, "notes_on_the_results": {"notes": ["Some of its fitted couplings may be false, so none of these values can be relied on.", "They are fitted to E = −Σ J e·e over pairs of unit vectors, so a positive J favours parallel spins. There are 17 couplings, out to 7.7 Å, which take in those of longer bonds. Of the couplings, 9 are too small to tell from none, and taken as none. The fit has no separate term for 4 bonds within that reach, the shortest at 6.62 Å, so their couplings are either missing or taken in by others. The fit misses the energies by 1.9 meV per spin, where those energies span 42 meV per spin. So large a misfit could hide weak couplings that matter, so the results are rough.", "All of one atom's couplings add up to: Fe +27.5, Ir +14.6 meV. In such a sum each counts as positive where it favours this order. In the model, parallel spins lie 15 meV per spin above this order, with the structure held.", "Cooled in UppASD, the model ends in a spiral or canted state, 2.5 meV per spin below this order. That gain is 18.9% of the cooled state's energy. In that state the Fe–Ir pairs at 3.85 Å that are opposed in this order have a mean cosine of +0.17, and the Fe–Ir pairs at 3.85 Å that are parallel in this order have a mean cosine of +0.14. The gain is under twice what the fit misses its own energies by, so it doesn't show which state is really lower.", "In a classical Monte Carlo (UppASD) the cooled state orders at 47 K, against 111 K in mean field. Since that state isn't the collinear order that was calculated, neither of its temperatures is given as a value.", "The fit has strong couplings of opposite signs at about 5.4 Å. They may stand in for a longer bond that it lacks, in which case its ordering temperature and magnons may be far off.", "With the same couplings, quantum spins that all had one S would have mean-field and Curie–Weiss temperatures (S + 1)/S times as large as these classical ones. But the model's moments differ in size, and if the real spins do too, no such factor holds.", "The remaining notes are on the crystal's structure and ground state.", "In its magnetic order, a distortion shifts atoms by up to 0.03 Å, which is averaged out in the structure that is given.", "The ground state's band edges weren't searched for again with spin–orbit coupling, so its gap with that may be too wide.", "The crystal has moments on Ir, which has no U, and in our tests on such compounds so narrow a gap in r²SCAN+U was typically a seventh of HSE06's."]}, "run_times": {"this_property": ["r²SCAN+U single point, 31 runs (spin-polarised): from 13 s (20 atoms, 90 k-points) to 71 s (40 atoms, 54 k-points) on 16 vCPUs (AMD EPYC), summing to 17 min.", "UppASD, classical Heisenberg Monte Carlo temperature scan with the model's ground state (8 spins and 52 couplings per cell, supercells of some thousands of spins): 99 s on 16 vCPUs (AMD EPYC).", "Together these used 5.0 vCPU-hours."]}}